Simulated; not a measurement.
{"material": "amorphous SiO₂/largely crystalline HfO₂ with an oxide layer of 50% Ge and 50% Ra", "family": "dipole layers between amorphous silica and largely crystalline hafnia", "design": {"dopant": "Ra", "codopant": "Ge", "share": 50}, "added_cations_1e14_per_cm2": {"Ge": 3.63, "Ra": 3.63}, "method": "Learned potentials made this structure. NEP89 quenched the two films, and PET-MAD relaxed them, and then, with every mass set to 25 u, melted the middle of the stack at 5000 K, held it at 3200 K for 4.5 ps, cooled it to 1400 K in 9 ps and then to 100 K, and relaxed it. r²SCAN at 500 eV (PAW, Γ point, dipole correction) then relaxed it for up to 12 steps, towards 0.12 eV/Å. Atoms tagged 0 stayed where the potentials put them, and those tagged 2 moved as one body. The undoped stacks' and crystalline oxides' values were calculated beforehand in the DFT code, with the same PAW files. A threshold shift is the vacuum step of a blank, which is the same stack with a layer of HfO₂, less this stack's.", "check_against_measurements": "This method missed its check: for six elements, differences between mean shifts were 0.32 V off, where 0.25 was allowed and predicting no change gives 0.44. That supports a large change's direction, and not its size. The other quantities are unchecked. No measured shift was compared for Ge. No measured shift was compared for Ra.", "limits": "There is no silicon channel, gate metal or fixed charge, and the layer was put at the interface by hand. The potentials have no explicit long-range electrostatics. PET-MAD's energies favour large dipoles more than r²SCAN's do, so it probably exaggerates differences between layers. The slab's free faces can set its gap. The melt's height is fixed by an assumed volume for each oxide, which the added thickness mostly repeats.", "note": "This is one small glass. Its step scatters from glass to glass by 0.6 to 1.2 V, depending on the layer, so only the mean of many is a prediction. A state's shares are as the DFT code divides it among the atoms, and another division would give other shares.", "zero_of_the_shifts": "The blank only adds HfO₂ to HfO₂, which should shift nothing, yet its vacuum step lies 0.26 ± 0.05 V from that of the stack with no layer, for an unknown cause. So the zero of these shifts is unsure by about that much, and those from the blank were mostly more negative than the measured ones.", "threshold_shift_of_all_cells_V": {"mean": -0.895, "standard_error": 0.082, "cells": 118, "mean_from_the_stack_with_no_layer": -0.644}, "r2SCAN": {"vacuum_step_hafnia_less_silica_eV": -0.642, "slab_gap_eV": 4.02, "highest_filled_state_shares": {"O": 0.92, "Si": 0.0, "Hf": 0.02, "Ge": 0.01, "Ra": 0.04}, "lowest_empty_state_shares": {"O": 0.65, "Si": 0.09, "Hf": 0.08, "Ge": 0.15, "Ra": 0.04}, "threshold_shift_V": -0.448, "largest_force_left_eV_per_angstrom": 0.081, "dopants": {"Ge": {"effective_coordination_number": 3.93, "oxygen_bond_angstrom": 1.75, "share_of_its_oxygens_on_Si": 0.47, "share_of_its_oxygens_on_Hf": 0.27}, "Ra": {"effective_coordination_number": 6.37, "oxygen_bond_angstrom": 2.838, "share_of_its_oxygens_on_Si": 0.14, "share_of_its_oxygens_on_Hf": 0.71}}, "Si_O_Si_bridges": 44, "oxygens_on_one_Si": 8, "O_O_bonds": 0}, "structure_from_the_learned_potentials": {"cell_angstrom": [10.5, 10.5, 30.0], "elements": "O O O Si O O Si Si O O O O O O Si O O Si Si O O O Si O O Si Si Si Si O O O Si Si O O O O O O O O O Si O Si O O O O O O Si Si Si O Si O Si O Si O O Si O Si Si O O O O O O O Hf Hf O O O Hf O O O Hf O Hf Hf O O O O Hf O Hf O O Hf O Hf O Hf O O Hf O Hf O O O O O O Hf O O O O Hf Hf Hf O O O O O Hf O Hf O O O Hf Hf Hf O O Hf O Hf O O O O O Ge Ra Ge Ra O O O O Ra O O O O Ra O O O Ge O Ge", "tags": "01010100010011000111100111110000001010000111001100110011100000001111001121211112211112222111111121111222212212222111221122211112121121122122112111111111111111111111", "positions_angstrom": [[1.491, 1.993, 8.928], [2.266, 3.964, 10.539], [9.067, 2.102, 5.422], [4.775, 8.865, 11.906], [9.126, 8.83, 7.58], [2.459, 7.581, 10.155], [10.117, 4.784, 8.304], [3.852, 3.66, 6.591], [1.049, 8.034, 7.646], [4.917, 8.331, 10.392], [8.272, 7.332, 5.579], [5.706, 0.946, 8.149], [7.145, 2.242, 9.813], [0.474, 10.134, 8.818], [5.2, 6.271, 7.206], [8.322, 10.027, 5.384], [3.523, 3.583, 8.151], [0.934, 0.736, 9.84], [3.006, 2.428, 14.07], [9.508, 8.076, 16.208], [9.003, 9.265, 11.953], [2.605, 4.09, 5.679], [10.39, 8.672, 8.582], [2.155, 0.162, 10.774], [8.981, 6.49, 11.78], [7.272, 2.61, 11.381], [8.719, 0.186, 11.207], [9.395, 4.96, 11.356], [1.323, 4.971, 6.053], [8.034, 4.657, 5.776], [4.728, 7.453, 6.2], [4.507, 6.543, 8.653], [7.152, 0.854, 8.9], [3.943, 8.838, 6.496], [2.536, 6.086, 12.36], [4.949, 4.838, 6.501], [10.034, 4.829, 9.892], [9.481, 3.463, 7.6], [6.614, 1.457, 5.703], [8.233, 0.871, 7.681], [0.058, 4.29, 5.314], [7.724, 10.26, 9.962], [3.019, 1.562, 12.728], [3.827, 7.851, 9.291], [1.112, 4.947, 7.681], [1.286, 8.006, 6.034], [10.109, 0.959, 10.779], [3.863, 1.974, 10.199], [4.82, 10.1, 6.069], [6.773, 6.34, 7.467], [8.184, 3.951, 11.572], [9.985, 7.89, 9.904], [9.26, 3.594, 5.983], [5.319, 1.043, 6.559], [2.791, 2.908, 9.402], [0.11, 4.572, 12.377], [3.496, 0.905, 11.349], [9.29, 6.03, 7.664], [9.034, 8.709, 5.955], [0.013, 8.662, 5.306], [8.076, 6.075, 6.583], [2.578, 8.879, 5.645], [1.52, 6.485, 5.556], [8.101, 0.973, 6.058], [5.215, 5.355, 13.607], [2.22, 7.549, 11.763], [9.742, 7.906, 11.488], [3.277, 8.527, 12.503], [3.565, 8.89, 8.075], [4.25, 2.17, 6.163], [4.773, 10.484, 11.735], [7.945, 1.297, 12.103], [6.959, 5.412, 23.988], [4.913, 7.484, 15.473], [4.247, 5.649, 24.088], [4.388, 9.765, 20.267], [8.519, 7.339, 19.596], [8.466, 3.979, 20.233], [1.057, 4.058, 16.415], [4.363, 1.746, 24.127], [8.271, 0.298, 24.13], [2.306, 3.832, 13.633], [4.701, 0.834, 18.75], [9.457, 8.924, 20.39], [9.444, 2.132, 16.079], [7.028, 7.34, 23.301], [1.465, 3.605, 22.519], [5.325, 7.362, 24.521], [0.044, 3.53, 24.107], [1.091, 10.363, 16.9], [0.03, 1.767, 18.706], [9.54, 5.796, 20.321], [0.435, 10.339, 20.824], [3.726, 2.453, 19.496], [8.315, 1.415, 21.789], [0.294, 7.397, 20.924], [9.621, 9.12, 23.923], [8.516, 10.442, 19.415], [4.141, 5.404, 20.308], [4.669, 3.826, 18.343], [9.081, 1.947, 20.011], [8.087, 8.098, 24.694], [8.374, 6.222, 22.157], [9.237, 5.149, 23.682], [5.754, 1.996, 22.694], [6.648, 0.239, 18.631], [2.777, 2.156, 23.046], [4.957, 5.436, 22.273], [0.245, 2.122, 21.836], [2.393, 5.062, 23.525], [3.042, 0.038, 24.287], [8.546, 9.053, 22.212], [6.449, 3.918, 22.54], [5.866, 8.218, 12.883], [6.101, 0.29, 20.707], [0.12, 5.106, 22.047], [10.32, 6.809, 24.167], [4.236, 8.976, 23.757], [1.748, 7.221, 19.232], [0.85, 2.192, 16.717], [4.694, 3.697, 24.602], [5.555, 0.057, 24.248], [8.082, 3.336, 23.586], [2.244, 1.686, 15.244], [3.347, 9.415, 21.996], [6.627, 4.12, 19.014], [2.83, 0.87, 20.579], [9.448, 1.841, 23.464], [2.819, 9.153, 19.074], [0.269, 0.392, 24.075], [5.677, 8.972, 18.779], [7.595, 2.458, 16.373], [6.891, 0.156, 22.622], [1.43, 0.205, 19.107], [7.386, 4.361, 17.159], [2.94, 7.39, 23.983], [1.75, 0.26, 22.554], [0.28, 8.838, 18.733], [1.356, 6.867, 22.776], [5.861, 8.81, 22.354], [5.55, 3.502, 20.682], [2.763, 3.844, 20.713], [0.898, 8.836, 22.89], [6.027, 5.896, 19.583], [0.412, 8.707, 16.919], [3.345, 5.294, 16.326], [5.796, 3.703, 13.711], [7.114, 7.278, 17.354], [7.503, 6.609, 14.678], [7.218, 3.287, 14.575], [1.768, 7.586, 16.933], [2.41, 1.88, 18.119], [3.864, 9.842, 16.239], [0.391, 5.765, 18.887], [4.514, 2.812, 14.579], [3.407, 6.27, 18.664], [6.651, 0.682, 16.649], [9.79, 5.576, 15.139], [5.869, 2.991, 12.103], [2.719, 6.68, 21.067], [0.697, 7.883, 12.208], [5.925, 6.941, 14.152], [7.52, 2.184, 18.647], [1.849, 4.526, 12.111]]}, "structure_after_r2SCAN": {"cell_angstrom": [10.5, 10.5, 30.0], "elements": "O O O Si O O Si Si O O O O O O Si O O Si Si O O O Si O O Si Si Si Si O O O Si Si O O O O O O O O O Si O Si O O O O O O Si Si Si O Si O Si O Si O O Si O Si Si O O O O O O O Hf Hf O O O Hf O O O Hf O Hf Hf O O O O Hf O Hf O O Hf O Hf O Hf O O Hf O Hf O O O O O O Hf O O O O Hf Hf Hf O O O O O Hf O Hf O O O Hf Hf Hf O O Hf O Hf O O O O O Ge Ra Ge Ra O O O O Ra O O O O Ra O O O Ge O Ge", "tags": "01010100010011000111100111110000001010000111001100110011100000001111001121211112211112222111111121111222212212222111221122211112121121122122112111111111111111111111", "positions_angstrom": [[1.491, 1.993, 8.928], [2.248, 3.986, 10.521], [9.067, 2.102, 5.422], [4.834, 8.888, 11.883], [9.126, 8.83, 7.58], [2.468, 7.619, 10.133], [10.117, 4.784, 8.304], [3.852, 3.66, 6.591], [1.049, 8.034, 7.646], [4.95, 8.344, 10.362], [8.272, 7.332, 5.579], [5.706, 0.946, 8.149], [7.134, 2.237, 9.824], [0.504, 10.119, 8.845], [5.2, 6.271, 7.206], [8.322, 10.027, 5.384], [3.523, 3.583, 8.151], [0.941, 0.747, 9.861], [3.132, 2.519, 14.1], [9.856, 8.239, 16.318], [9.028, 9.276, 11.945], [2.605, 4.09, 5.679], [10.39, 8.672, 8.582], [2.156, 0.236, 10.83], [9.011, 6.5, 11.765], [7.3, 2.629, 11.396], [8.718, 0.189, 11.207], [9.447, 4.976, 11.372], [1.323, 4.971, 6.053], [8.034, 4.657, 5.776], [4.728, 7.453, 6.2], [4.507, 6.543, 8.653], [7.152, 0.854, 8.9], [3.943, 8.838, 6.496], [2.596, 6.107, 12.293], [4.949, 4.838, 6.501], [10.062, 4.842, 9.888], [9.481, 3.463, 7.6], [6.614, 1.457, 5.703], [8.233, 0.871, 7.681], [0.058, 4.29, 5.314], [7.732, 10.259, 9.95], [3.173, 1.618, 12.771], [3.844, 7.861, 9.296], [1.112, 4.947, 7.681], [1.286, 8.006, 6.034], [10.094, 0.977, 10.759], [3.877, 2.01, 10.202], [4.82, 10.1, 6.069], [6.773, 6.34, 7.467], [8.258, 3.935, 11.546], [9.981, 7.89, 9.894], [9.26, 3.594, 5.983], [5.319, 1.043, 6.559], [2.786, 2.919, 9.412], [0.156, 4.61, 12.396], [3.537, 0.947, 11.374], [9.29, 6.03, 7.664], [9.034, 8.709, 5.955], [0.013, 8.662, 5.306], [8.076, 6.075, 6.583], [2.578, 8.879, 5.645], [1.52, 6.485, 5.556], [8.101, 0.973, 6.058], [5.414, 5.501, 13.716], [2.262, 7.581, 11.749], [9.767, 7.914, 11.489], [3.334, 8.548, 12.468], [3.565, 8.89, 8.075], [4.25, 2.17, 6.163], [4.816, 10.504, 11.675], [7.94, 1.293, 12.102], [7.332, 5.688, 24.125], [5.209, 7.723, 15.502], [4.62, 5.925, 24.225], [4.724, 10.076, 20.393], [8.883, 7.582, 19.688], [8.84, 4.24, 20.336], [1.428, 4.202, 16.448], [4.737, 2.023, 24.264], [8.644, 0.574, 24.267], [2.366, 3.875, 13.625], [5.064, 1.148, 18.944], [9.787, 9.157, 20.508], [9.722, 2.466, 16.134], [7.402, 7.616, 23.438], [1.838, 3.881, 22.656], [5.699, 7.638, 24.658], [0.418, 3.806, 24.244], [1.344, 10.578, 17.046], [0.366, 2.028, 18.816], [9.895, 6.058, 20.458], [0.755, 10.604, 20.944], [3.982, 2.726, 19.548], [8.685, 1.696, 21.926], [0.64, 7.668, 21.078], [9.995, 9.396, 24.06], [8.867, 10.703, 19.539], [4.515, 5.662, 20.43], [5.021, 4.079, 18.485], [9.431, 2.201, 20.131], [8.461, 8.374, 24.831], [8.747, 6.498, 22.294], [9.61, 5.425, 23.818], [6.127, 2.272, 22.831], [6.993, 0.501, 18.774], [3.151, 2.432, 23.183], [5.33, 5.712, 22.41], [0.631, 2.385, 21.987], [2.766, 5.338, 23.662], [3.415, 0.315, 24.424], [8.919, 9.329, 22.35], [6.822, 4.194, 22.676], [5.969, 8.274, 12.813], [6.478, 0.54, 20.846], [0.489, 5.374, 22.184], [10.694, 7.085, 24.304], [4.61, 9.252, 23.894], [2.118, 7.46, 19.37], [1.139, 2.37, 16.794], [5.068, 3.973, 24.739], [5.928, 0.333, 24.384], [8.455, 3.612, 23.723], [2.41, 1.742, 15.272], [3.719, 9.719, 22.136], [6.98, 4.389, 19.13], [3.14, 1.149, 20.693], [9.822, 2.117, 23.601], [3.167, 9.428, 19.207], [0.642, 0.668, 24.212], [5.982, 9.27, 18.877], [7.87, 2.688, 16.493], [7.264, 0.432, 22.759], [1.733, 0.435, 19.226], [7.719, 4.617, 17.24], [3.313, 7.666, 24.12], [2.124, 0.536, 22.691], [0.612, 9.058, 18.872], [1.73, 7.143, 22.913], [6.235, 9.087, 22.491], [5.955, 3.812, 20.828], [3.128, 4.11, 20.848], [1.272, 9.112, 23.027], [6.391, 6.166, 19.68], [0.729, 8.899, 17.054], [3.652, 5.545, 16.391], [5.931, 3.829, 13.778], [7.407, 7.571, 17.386], [7.774, 6.832, 14.613], [7.336, 3.412, 14.676], [2.132, 7.845, 17.084], [2.739, 2.068, 18.172], [4.148, 10.062, 16.53], [0.789, 5.978, 19.086], [4.611, 2.982, 14.615], [3.739, 6.486, 18.794], [6.954, 0.917, 16.786], [9.93, 5.574, 15.335], [5.95, 3.079, 12.17], [3.099, 6.961, 21.206], [0.74, 7.924, 12.172], [6.16, 7.112, 14.18], [7.87, 2.448, 18.75], [1.889, 4.549, 12.116]]}, "run_times": ["melt and quench of 2 cells with the learned potential PET-MAD, 64 runs (164 atoms): 2,034 to 4,594 s each on 4 vCPUs (AMD EPYC, Intel Xeon).", "r²SCAN relaxation, 128 runs (164 atoms): 271 to 3,019 s each on 16 vCPUs (AMD EPYC, Intel Xeon).", "HSE06 single point, 4 runs (164 atoms): 438 to 837 s each on 16 vCPUs (AMD EPYC, Intel Xeon)."]}